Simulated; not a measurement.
{"subject": "Segregation of Mo in place of Al to the coincidence interface of NiAl(110) with bcc Ta(110)", "series": ["Guests in place of Al at the coincidence interface of NiAl(110) with bcc Ta(110), in which the guest changes", "Mo in place of Al at the interfaces of NiAl (CsCl type), in which the other material or the faces that meet changes"], "method": "Plane-wave PAW r²SCAN, at a cutoff of 480 eV, with no spin–orbit coupling, zero-point energy or entropy. The periodic cell has 132 sites and one guest for every 0.70 nm² of the interface, 8.6 Å from its images. Its size is fixed, and its second interface, whose atoms are held, is 16.5 Å away across the NiAl. The learned potential PET-MAD proposed forms at the interface from 29 starts. r²SCAN relaxed 4 of those forms, mostly the likeliest to be lowest. The perfect crystal, in a cell of 128 sites, was searched likewise. Throughout, the perfect crystal included, the guest replaces one Al atom. It may prefer another sort of site, which isn't compared here. The interface has more symmetry than the whole cell, so some of the forms that were relaxed may be near copies. Only the lowest of any that match is listed. A guest beside a vacancy wasn't tried, and a large one may lie lower there. Nor was it tried on the sites of the Ta or inside that, where it may lie lower. Relaxations ran to 0.015 eV/Å, looser than the program's default, on 6 k-points with a Gaussian smearing of 0.25 eV. Each energy is a single point on 34 k-points, at a smearing of 0.15 eV, with a search for lower electronic states, extrapolated to no smearing. In those the program solves a few k-points and interpolates to the rest, which isn't its default, and the search's trials take a coarser mesh. The other cells' meshes are about as dense. The other methods are such single points on r²SCAN's lowest structures, scaled to their own volume of NiAl: PBEsol (360 eV, lengths × 0.9993) and RPBE (360 eV, lengths × 1.0186). Neighbours are an element's atoms up to 1.25 times as far as its nearest. A segregation energy is a form's energy less that of the guest's lowest form in the perfect crystal, so a negative one means that the interface binds it. Whether the guest would dissolve or precipitate isn't tested.", "known_errors": "In our tests on 6 cases at interfaces, twice the area moved the lowest segregation energy by 0.04 eV on average (8% of the mean size, and at most 0.11 eV), and the change in the work of separation by 0.07 eV on average (8% of the mean size, and at most 0.18 eV). Harder searches on other potentials found a form over 0.05 eV lower, in the bulk or at the interface, in none of 20 random cases, and on the faces in 4 of 20. None of those tests had a compound wire or SiO2. ", "lab_check": "Too few measurements could be compared to pass or fail our segregation energies at interfaces. Against the only one, a loosely measured enthalpy at Al's interface with Al₂O₃, r²SCAN bound the guest too weakly, by 57% of the measured size.", "clean_interface": {"method": "r²SCAN", "surface_cells_of_wire_and_partner": [2, 3], "angle_between_their_shortest_lattice_vectors_deg": 0.0, "wire_strain_percent": 0, "partner_principal_strains_percent": [0.1, 0.1], "wire_thickness_A": 16.5, "partner_thickness_A": 9.3, "wire_atoms_in_a_full_layer": 12, "wire_atoms_added_at_the_interface": 12, "wires_outer_layers": [{"atoms": 12, "spacing_from_the_partners_first_layer_A": 2.31}], "pairs_across_the_interface": {"Al-Ta": {"shortest_A": 2.77, "within_3.49_A": {"pairs_per_nm2": 25.9, "mean_A": 2.9}}, "Ni-Ta": {"shortest_A": 2.67, "within_3.53_A": {"pairs_per_nm2": 25.9, "mean_A": 2.96}}}, "work_of_separation_J_m2": 3.84, "parted_face": "The faces keep the interface's own arrangement or number of atoms, so they aren't both perfect.", "work_of_adhesion_against_a_perfect_face_J_m2": 3.85, "work_of_parting_one_layer_within_the_wire_J_m2": 3.53, "found_by": "learned potentials' searches over translations and the number of the wire's formula units, with the lowest forms relaxed in r²SCAN. The orientation and termination were chosen, and the interface was kept sharp."}, "in_the_perfect_crystal": [{"form": "in place of Al", "r²SCAN": {"site_without_the_guest": {"neighbours": "8 Ni at a mean 2.48 Å and 6 Al at a mean 2.86 Å", "Voronoi_volume_A3": 11.7}, "guest_to_neighbours_A": {"Ni": [2.49, 2.5, 2.5, 2.5, 2.5, 2.5, 2.5, 2.5], "Al": [2.88, 2.88, 2.88, 2.88, 2.88, 2.88]}, "guest_Voronoi_volume_A3": 12.0, "largest_move_of_the_host_A": 0.02, "guest_Bader_charge_e": 0.45, "guest_Hirshfeld_moment_muB": 0.33}, "PBEsol": {"guest_Hirshfeld_moment_muB": 0.0}, "RPBE": {"guest_Hirshfeld_moment_muB": 0.0}}], "at_the_interface": [{"form": "in place of Al, 1.2 Å from the plane (the roomiest site)", "r²SCAN": {"site_without_the_guest": {"neighbours": "6 Ni at a mean 2.48 Å, 3 Ta at a mean 2.90 Å and 4 Al at a mean 2.85 Å", "Voronoi_volume_A3": 13.0}, "guest_to_neighbours_A": {"Ni": [2.49, 2.53, 2.59, 2.6, 2.61, 2.67], "Ta": [2.56, 2.8, 2.95], "Al": [2.86, 2.88, 2.93, 3.02]}, "guest_Voronoi_volume_A3": 13.7, "largest_move_of_the_host_A": 0.14, "guest_Bader_charge_e": 0.07, "guest_Hirshfeld_moment_muB": 0.0, "segregation_energy_eV": -0.65}, "PBEsol": {"guest_Hirshfeld_moment_muB": 0.0}, "RPBE": {"guest_Hirshfeld_moment_muB": 0.0}}, {"form": "in place of Al, 1.2 Å from the plane", "r²SCAN": {"site_without_the_guest": {"neighbours": "6 Ni at a mean 2.48 Å, 3 Ta at a mean 2.90 Å and 4 Al at a mean 2.85 Å", "Voronoi_volume_A3": 12.9}, "guest_to_neighbours_A": {"Ni": [2.48, 2.52, 2.57, 2.59, 2.6, 2.66], "Ta": [2.56, 2.8, 3.03], "Al": [2.87, 2.88, 2.92, 3.01]}, "guest_Voronoi_volume_A3": 13.6, "largest_move_of_the_host_A": 0.13, "guest_Bader_charge_e": 0.09, "guest_Hirshfeld_moment_muB": 0.0, "segregation_energy_eV": -0.64}}, {"form": "in place of Al, 3.2 Å from the plane (the tightest site)", "r²SCAN": {"site_without_the_guest": {"neighbours": "8 Ni at a mean 2.48 Å and 6 Al at a mean 2.87 Å", "Voronoi_volume_A3": 11.7}, "guest_to_neighbours_A": {"Ni": [2.48, 2.48, 2.49, 2.49, 2.5, 2.5, 2.52, 2.52], "Al": [2.84, 2.85, 2.88, 2.88, 2.93, 2.94]}, "guest_Voronoi_volume_A3": 12.0, "largest_move_of_the_host_A": 0.07, "guest_Bader_charge_e": 0.44, "guest_Hirshfeld_moment_muB": 0.0, "segregation_energy_eV": -0.09}}, {"form": "in place of Al, 3.2 Å from the plane", "r²SCAN": {"site_without_the_guest": {"neighbours": "8 Ni at a mean 2.49 Å and 6 Al at a mean 2.85 Å", "Voronoi_volume_A3": 11.9}, "guest_to_neighbours_A": {"Ni": [2.48, 2.48, 2.5, 2.5, 2.5, 2.5, 2.51, 2.51], "Al": [2.87, 2.87, 2.87, 2.87, 2.88, 2.88]}, "guest_Voronoi_volume_A3": 12.0, "largest_move_of_the_host_A": 0.03, "guest_Bader_charge_e": 0.45, "guest_Hirshfeld_moment_muB": 0.0, "segregation_energy_eV": -0.05}}], "lowest_form": {"segregation_energy_eV": {"r²SCAN": -0.65, "PBEsol": -0.7, "RPBE": -0.6}, "agreement": "The methods agree on the sign. In r²SCAN, PBEsol and RPBE the interface binds the guest. They span 0.10 eV, or 14% of the largest."}, "cohesion": {"method": "The cell is parted between its two materials by 13 Å of vacuum, with a dipole correction, and relaxed. The change in the work of separation is the guest's energy on the faces less that in its lowest form at the interface (Rice and Wang's measure), so a positive one strengthens it and a negative one embrittles it. This is ideal brittle parting, with no plasticity, and it matters only as far as the guest gathers there. r²SCAN relaxed 3 of the potential's forms on the faces. The two materials stay joined at the cell's second interface.", "lab_check": "This sort missed its lab check, of the sign of a guest's effect on adhesion. With the guest in the lowest form that counted on either face, r²SCAN (in some cases r²SCAN+rVV10) had the right sign in 12 of 13 cases where it lowers a measured adhesion, and in 6 of 11 where it raises one (3 of 11 before we found values on oxides' faces unsound, and stopped counting them). With the guest kept on the wire's face those were 9 of 13 and 9 of 11. Most of the measurements are loose, and a bare face can be far more reactive than a real one.", "doubts": ["Some of these results are doubtful; see the notes after them."], "with_the_guest_on_the_face_of_the_wire": {"form": "in place of Al, 2.0 Å beneath the outermost plane of the face of NiAl", "r²SCAN": {"site_without_the_guest": {"neighbours": "8 Ni at a mean 2.46 Å and 6 Al at a mean 2.88 Å", "Voronoi_volume_A3": 11.5}, "guest_to_neighbours_A": {"Ni": [2.39, 2.39, 2.49, 2.49, 2.49, 2.5, 2.53, 2.53], "Al": [2.88, 2.88, 2.9, 2.9, 2.91, 2.92]}, "guest_Voronoi_volume_A3": 11.8, "largest_move_of_the_host_A": 0.07, "guest_Bader_charge_e": 0.5, "guest_Hirshfeld_moment_muB": 0.0, "change_in_work_function_eV": -0.01, "segregation_energy_eV": -0.35}, "PBEsol": {"guest_Hirshfeld_moment_muB": 0.0}, "RPBE": {"guest_Hirshfeld_moment_muB": 0.0}, "change_in_work_of_separation_eV_per_guest": {"r²SCAN": 0.29, "PBEsol": 0.37, "RPBE": 0.31}, "at_this_coverage": {"r²SCAN": {"J_m2": 0.07, "percent_of_the_clean_work": 1.7}}, "agreement": "The methods agree on the sign. In r²SCAN, PBEsol and RPBE it raises the work of separation of the interface. They span 0.08 eV, or 22% of the largest."}, "with_the_guest_on_the_face_of_the_other_material": {"form": "1.7 Å beyond the outermost plane of the face of Ta, with one Al site left empty on the other face", "r²SCAN": {"site_without_the_guest": {"neighbours": "6 Ni at a mean 2.51 Å and 4 Al at a mean 2.88 Å"}, "guest_to_neighbours_A": {"Ta": [2.47, 2.47, 2.79, 2.8]}, "largest_move_of_the_host_A": 0.12, "guest_Bader_charge_e": -0.54, "guest_Hirshfeld_moment_muB": 0.0, "change_in_work_function_eV": -0.55, "segregation_energy_eV": 1.38}, "PBEsol": {"guest_Hirshfeld_moment_muB": 0.0}, "RPBE": {"guest_Hirshfeld_moment_muB": 0.0}, "change_in_work_of_separation_eV_per_guest": {"r²SCAN": 2.03, "PBEsol": 2.4, "RPBE": 1.69}, "at_this_coverage": {"r²SCAN": {"J_m2": 0.47, "percent_of_the_clean_work": 12.2}}, "agreement": "The methods agree on the sign. In r²SCAN, PBEsol and RPBE it raises the work of this parting, which isn't the easiest. They span 0.71 eV, or 30% of the largest."}, "notes_on_the_results": {"doubts": ["The clean NiAl parts more easily within itself, so this isn't where the joint would break, and its own atoms may also gain by staying on the other face."]}}, "structure": {"about": "The lowest form at the interface, relaxed in r²SCAN, in Å, from the guest outwards. The interface is normal to z.", "cell": [[8.591, 0.0, 0.0], [2.864, 8.099, 0.0], [1.908, 0.719, 25.813]], "atoms": "Mo 0.00 0.00 0.00; Ni 1.38 -2.06 -0.21; Ni 1.47 2.05 -0.18; Ta -1.27 0.60 2.15; Ni -1.59 2.04 -0.18; Ni 1.38 -0.03 -2.21; Ni -1.53 -2.09 -0.23; Ni -1.49 -0.02 -2.22; Ta 1.63 0.67 2.18; Al 2.85 -0.05 -0.20; Al -2.87 -0.06 -0.22; Al -0.06 1.97 -2.17; Ta -0.08 -2.08 2.09; Al -0.07 -2.04 -2.23; Ta 2.77 -2.01 2.05; Al -0.09 -4.01 -0.24; Al -0.13 4.03 -0.25; Al 2.80 1.99 -2.24; Ta -2.93 -2.05 2.04; Al 2.81 -2.06 -2.25; Al -2.93 1.99 -2.24; Ta 1.17 3.44 2.10; Al -2.94 -2.06 -2.25; Al -0.06 -0.03 -4.25; Ta -1.70 3.45 2.12; Ta 0.86 -0.71 4.48; Ni 4.23 2.01 -0.18; Ni -4.36 -2.06 -0.20; Ta -0.02 2.02 4.44; Ni 1.36 -4.10 -2.27; Al 2.75 -4.03 -0.24; Ni -4.35 -0.02 -2.23; Ni 1.36 2.00 -4.25; Ni -1.51 -4.10 -2.26; Ni 1.37 -2.06 -4.26; Ni -1.48 2.00 -4.26; Ta -2.00 -0.72 4.48; Ni -1.49 -2.06 -4.26; Ta 4.45 0.61 2.13; Al 2.80 -0.03 -4.26; Al -2.92 -0.03 -4.26; Ta 2.84 2.00 4.44; Ta -2.89 2.00 4.43; Ta -0.97 -3.38 4.46; Ta 4.04 3.40 2.12; Ta 3.73 -0.71 4.47; Ta 1.89 -3.38 4.45; Al -0.07 -4.08 -4.27; Ni 4.23 1.99 -4.27; Ni -4.38 -4.11 -2.27; Ni 1.37 -0.03 -6.29; Ni -4.36 -2.06 -4.28; Ni -1.49 -0.04 -6.29; Al -0.06 1.99 -6.29; Al -2.93 -4.09 -4.27; Al -0.06 -2.06 -6.29; Ta -3.84 -3.37 4.46; Ta -1.02 0.66 6.79; Ta -0.09 -2.07 6.75; Ta 1.85 0.65 6.80; Al 2.80 1.99 -6.28; Al 2.80 -2.06 -6.29; Al -2.92 1.98 -6.29; Al -2.92 -2.06 -6.29; Ta 2.78 -2.07 6.75; Ta 0.95 3.36 6.74; Ni 1.37 -4.09 -6.30; Ni -4.36 -0.03 -6.28; Ta -2.95 -2.07 6.75; Ni -1.49 -4.09 -6.29; Ta -1.91 3.36 6.73; Al -5.79 -4.08 -4.28; Ta 4.71 0.66 6.79; Al -0.06 -0.05 -8.32; Ta 3.82 3.37 6.74; Ni 1.37 1.97 -8.31; Ni -1.49 1.98 -8.31; Ni 1.37 -2.07 -8.32; Ni -4.35 -4.09 -6.30; Ni -1.49 -2.07 -8.31; Al 2.81 -0.05 -8.32; Al -2.92 -0.05 -8.32; Ta 0.57 -0.77 9.08; Al -0.06 -4.10 -8.32; Ta 0.27 2.07 9.08; Ta -2.29 -0.77 9.08; Ni 4.24 1.98 -8.31; Ni -4.35 -2.07 -8.31; Ta -2.60 2.07 9.08; Al -2.92 -4.10 -8.32; Ta 3.43 -0.77 9.08; Ta -1.01 -3.40 9.15; Ta 3.13 2.07 9.08; Ta 1.86 -3.40 9.15; Ni 1.37 -0.05 -10.35; Ni -1.49 -0.05 -10.34; Ta -3.87 -3.40 9.15; Al -0.06 1.97 -10.34; Al -0.05 -2.08 -10.34; Al 2.80 1.97 -10.34; Al 2.81 -2.08 -10.34; Al -2.92 1.97 -10.34; Al -5.79 -4.10 -8.32; Al -2.92 -2.07 -10.34; Ni 1.38 -4.10 -10.34; Ni -4.35 -0.05 -10.34; Ni -1.49 -4.10 -10.34; Ni 0.43 0.66 11.38; Al -0.97 -1.40 11.44; Ni -2.44 0.66 11.38; Al 1.89 -1.40 11.44; Al -1.05 2.72 11.44; Ni 3.29 0.66 11.38; Al 1.82 2.72 11.44; Ni 0.42 -3.39 11.41; Ni -4.35 -4.10 -10.34; Al -3.83 -1.40 11.44; Ni -2.44 -3.39 11.41; Ni 3.29 -3.39 11.41; Al -0.05 -0.06 -12.38; Ni 1.37 1.95 -12.36; Ni -1.50 1.95 -12.36; Ni 1.39 -2.06 -12.37; Ni -1.48 -2.06 -12.37; Al 4.68 2.72 11.44; Al 2.81 -0.06 -12.38; Al -2.92 -0.06 -12.38; Al -0.05 -4.11 -12.36; Ni -4.36 1.95 -12.36; Ni -4.34 -2.06 -12.36; Al -2.92 -4.11 -12.36; Al -5.78 -4.11 -12.36"}, "run_times": ["relaxations with the learned potential PET-MAD, which propose the guest's sites, 3 runs (128 to 132 atoms): 44 to 128 s each on 16 vCPUs (AMD EPYC, Intel Xeon).", "r²SCAN relaxation, 10 runs (128 to 132 atoms): 86 to 1,045 s each on 8 vCPUs (AMD EPYC, AMD EPYC 9755, Intel Xeon, Intel Xeon 6975P-C).", "r²SCAN single point, with a search for lower electronic states, in the DFT code, 3 runs (128 to 132 atoms): 30 to 75 s each on one H200.", "PBEsol stresses of the perfect crystal, for its lattice, in the DFT code (2 atoms): 5 s on 16 vCPUs (AMD EPYC).", "PBEsol single point, with a search for lower electronic states, in the DFT code, 3 runs (128 to 132 atoms): 17 to 26 s each on one H200.", "PBEsol single point, with a search for lower electronic states, in the DFT code (128 atoms): 56 s on 16 vCPUs (AMD EPYC).", "RPBE stresses of the perfect crystal, for its lattice, in the DFT code (2 atoms): 7 s on 16 vCPUs (AMD EPYC).", "RPBE single point, with a search for lower electronic states, in the DFT code, 3 runs (128 to 132 atoms): 22 to 28 s each on one H200.", "RPBE single point, with a search for lower electronic states, in the DFT code (128 atoms): 88 s on 16 vCPUs (AMD EPYC).", "r²SCAN single point, with a search for lower electronic states, in the DFT code (132 atoms): 2,038 s on 16 vCPUs (Intel Xeon).", "r²SCAN single point, with a search for lower electronic states, in the DFT code, 7 runs (132 atoms): 49 to 108 s each on one H100.", "PBEsol single point, with a search for lower electronic states, in the DFT code, 4 runs (132 atoms): 26 to 32 s each on one H100.", "RPBE single point, with a search for lower electronic states, in the DFT code, 4 runs (132 atoms): 24 to 38 s each on one H100.", "r²SCAN relaxation, in which at least one calculation stopped for want of memory, 3 runs: 614 to 1,016 s each on 8 vCPUs (AMD EPYC 9755, Intel Xeon 6975P-C).", "r²SCAN relaxation, 3 runs (132 atoms): 16 to 19 s each on one H100."]}